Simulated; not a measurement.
{"formula": "LaPd2In2", "space_group": "P2_1/m", "property": "electric field gradients and quadrupole couplings", "method": {"name": "r²SCAN", "program": "our DFT code", "known_error": "In our tests on 74 crystals, 83 quadrupole couplings of various elements lay typically 10% from the measured ones, and within 25% four times in five, though small ones can be far off."}, "notes": ["The gradients are for atoms at rest. Vzz is the tensor's principal value of largest size. A coupling is the size of eQVzz/h, for the isotope's tabulated quadrupole moment Q (Stone, IAEA, INDC(NDS)-0833, 2021). A site's number counts its element's sites in the structure's order.", "Spin–orbit coupling is left out, which can move the gradients at and beside In. In our tests it moved some heavy elements' by next to nothing, and Bi's in Bi₂Se₃ by over half."], "caution": "Some of these results are doubtful; see the notes after them.", "structure": {"cell": {"a": 4.896, "b": 4.705, "c": 10.039, "beta": 96.64}, "sites": [["La", "2e", 0.2602, 0.25, 0.2614], ["Pd", "2e", 0.1837, 0.25, 0.8726], ["Pd", "2e", 0.6676, 0.25, 0.5011], ["In", "2e", 0.1923, 0.25, 0.612], ["In", "2e", 0.7163, 0.25, 0.9957]], "relaxed_in": "r²SCAN", "starting_structure": "a calculated one from the Alexandria database"}, "values": {"sites": {"La": {"Vzz_1e21_V_per_m2": 6.83, "asymmetry": 0.07, "isotope": "139La", "quadrupole_coupling_size_MHz": 34.0, "highest_NQR_line_MHz": 7.28}, "Pd1": {"Vzz_1e21_V_per_m2": -1.15, "asymmetry": 0.17, "isotope": "105Pd", "quadrupole_coupling_size_MHz": 18.3, "highest_NQR_line_MHz": 5.47}, "Pd2": {"Vzz_1e21_V_per_m2": 14.4, "asymmetry": 0.28, "isotope": "105Pd", "quadrupole_coupling_size_MHz": 230, "highest_NQR_line_MHz": 68.1}, "In1": {"Vzz_1e21_V_per_m2": -10.2, "asymmetry": 0.24, "Vzz_axis": "at 41° to its shortest bond (to Pd)", "isotope": "115In", "quadrupole_coupling_size_MHz": 191, "highest_NQR_line_MHz": 31.7}, "In2": {"Vzz_1e21_V_per_m2": 1.11, "asymmetry": 0.03, "Vzz_axis": "at 61° to its shortest bond (to Pd)", "isotope": "115In", "quadrupole_coupling_size_MHz": 20.8, "highest_NQR_line_MHz": 3.46}}}, "ground_state": {"method": "r²SCAN", "program": "our DFT code", "energy_above_hull_meV_per_atom": 28, "magnetic_order": "none"}, "notes_on_the_results": {"notes": ["By Löwdin's projections, In1's p orbital along the axis of Vzz holds 0.82 electrons, and the two across it 0.69 each on average; In2's p orbital along the axis of Vzz holds 0.75 electrons, and the two across it 0.71 each on average. These counts move charge from anions to cations, so they compare only between sites with like neighbours, and to about 0.03 electron. In our tests an imbalance of under 0.2 electron followed the gradient poorly.", "The gradient at Pd1 and Pd2 is what is left of large parts that cancel. In our repeats of gradients over 0.3 × 10²¹ V/m² that passed our other checks, our DFT code's and VASP's sizes differed by over a quarter at 3 of 36 sites of Pd and 12 of 55 of Pt.", "At La, Pd1 and Pd2, a coarser mesh of k-points may change the gradient by up to a quarter, or by 0.04 × 10²¹ V/m² where it is small.", "The remaining notes are on the crystal's structure and ground state.", "The crystal's relaxation moved far from the starting structure.", "Learned potentials relaxed some other structures of this formula and put them higher, and DFT didn't calculate them, so one may still be lower."]}, "run_times": {"this_property": ["Our DFT code, r²SCAN single point with electric field gradients, 2 runs (10 atoms): 27 s (858 k-points) and 46 s (1,764 k-points) on 16 vCPUs (AMD EPYC).", "Our DFT code, r²SCAN single point (10 atoms, 384 k-points): 21 s on 16 vCPUs (AMD EPYC).", "Together these used 25 vCPU-minutes."]}}